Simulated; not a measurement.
{"formula": "InNbO4", "space_group": "P2/c", "property": "point defect", "of": {"defect": "In on Nb's site"}, "method": {"name": "HSE06 supercell at one k-point, with the atoms relaxed from where r²SCAN left them after a search in PBEsol, and corrected for its size, with r²SCAN's changes of energy in a larger supercell of 240 atoms", "program": "VASP 6.6.1, with our DFT code for the band gap and the permittivities, and pydefect 0.10.1 for the correction", "known_error": "This sort of defect wasn't checked systematically, but donors' levels deeper than 0.1 eV were 0.3 eV from measured ones on average, and anion vacancies' 0.5 eV; it binds localised holes less deeply than our study in r²SCAN, by up to 2 eV in the widest gaps; those tests had no larger supercell and no relaxation in the hybrid."}, "notes": ["Charges from +4 to −2 were calculated, in a supercell of 96 atoms whose images lie 11.3 Å apart. There, at one mean-value k-point, away from Γ, VASP relaxed 63 defect structures with PBEsol, and then, with r²SCAN, the best at each charge that the defect held. A relaxation stops, often at its first step in the second functional, once it is predicted to gain under 4 meV more in the first or 8 meV in the second, and that gain is counted. One that runs out of steps may have up to 50 meV left. The size correction (after Kumagai and Oba) uses a static permittivity of 16 to 26 by axis.", "Each charge's spin was chosen at a k-point that splits degenerate levels, and in PBEsol unless another came close there, so a higher one may be the true one. This In has no valence electron left to give once the defect's charge is −2, so at +2 the further holes are on the host's atoms. Only the nearest neighbours are listed, so longer bonds may be left out.", "The remaining notes are on the crystal's structure and ground state.", "In a wide-gap oxide of Ti, V, Nb, Ta, Mo or W, the gap in r²SCAN is typically 0 to 15% below the measured edge of absorption, by our tests."], "caution": "Some of these results are doubtful; see the notes after them.", "structure": {"cell": {"a": 4.858, "b": 5.798, "c": 5.153, "beta": 91.02}, "sites": [["In", "2e", 0, 0.1811, 0.25], ["Nb", "2f", 0.5, 0.6782, 0.25], ["O", "4g", 0.2403, 0.1188, 0.5985], ["O", "4g", 0.2851, 0.3974, 0.0615]], "relaxed_in": "r²SCAN", "starting_structure": "a measured one from the Crystallography Open Database"}, "values": {"host_band_gap_eV": 4.87, "stable_charges": [4, 3, 2, 0, -1, -2], "transition_levels": [{"charges": "+4/+3", "above_valence_band_eV": 0.23, "below_conduction_band_eV": 4.64}, {"charges": "+3/+2", "above_valence_band_eV": 0.48, "below_conduction_band_eV": 4.39}, {"charges": "+2/0", "above_valence_band_eV": 1.15, "below_conduction_band_eV": 3.73}, {"charges": "0/-1", "above_valence_band_eV": 1.19, "below_conduction_band_eV": 3.69}, {"charges": "-1/-2", "above_valence_band_eV": 1.4, "below_conduction_band_eV": 3.47}], "capture_of_a_carrier": {"charge_before": -1, "captures": "electron", "zero_phonon_line_eV": 3.47, "relaxation_energy_eV": 1.21, "mean_phonon_energy_meV": 49, "huang_rhys_factor": 24.9, "classical_barrier_to_nonradiative_capture_eV": 1.06, "emission_peak_if_radiative_eV": 2.27, "emission_width_at_300_K_eV": 0.67}}, "ground_state": {"method": "r²SCAN", "program": "our DFT code", "energy_above_hull_meV_per_atom": 0, "magnetic_order": "none"}, "notes_on_the_results": {"notes": ["VASP then relaxed the perfect cell and eight of the defect's structures in HSE06, on the same lattice. The perfect cell's atoms moved by up to 0.02 Å, which gained 0.12 eV, and the defect's structures were given the same moves beforehand. The valence-band top is the perfect cell's highest level, moved by r²SCAN's step from its k-point to the true top. The gap of 4.87 eV is HSE06's by our DFT code on r²SCAN's structure, plus the 0.07 eV by which relaxing widened it at the cell's k-point.", "With r²SCAN, VASP also relaxed the states that are stable or nearly so in a larger supercell, of 240 atoms whose images lie 15.5 Å apart, and corrected them likewise. That changed their energies by −0.04 eV at +4, +0.01 eV at +3, −0.21 eV at +2, −0.19 eV at +1, −0.02 eV at 0, 0.00 eV at −1 and −0.01 eV at −2. HSE06 wasn't run in that cell, and its energies at those charges are given the same changes. A still larger cell might move a level by up to as much again, either way.", "As the Fermi level rises through the gap, the defect's charge goes from +4 to +3, then +2, then 0, then −1, then −2. (+4/+3) lies 0.23 eV above the valence-band top and 4.64 eV below the conduction-band bottom. (+3/+2) lies 0.48 eV above the valence-band top and 4.39 eV below the conduction-band bottom. (+2/0) lies 1.15 eV above the valence-band top and 3.73 eV below the conduction-band bottom. It takes more than one electron at once (negative U), and there the charge +1 lies 0.21 eV higher. (0/−1) lies 1.19 eV above the valence-band top and 3.69 eV below the conduction-band bottom. (−1/−2) lies 1.40 eV above the valence-band top and 3.47 eV below the conduction-band bottom.", "Counting from the valence-band top, the study from r²SCAN's energies, in HSE06's gap of 4.80 eV on r²SCAN's structure, has (+4/+3) at 0.41 eV; (+3/+2) at 0.51 eV; (+2/0) at 0.91 eV; (0/−1) unsettled at 0.96 eV; (−1/−2) at 1.64 eV. That study's energy at a charge of −1 isn't plain r²SCAN's, whose self-interaction tends to spread a carrier. The trapped hole's energy is taken from its orbital, as calculated in the same structure without that carrier.", "At a charge of −2, it has 6 O at 2.06 to 2.26 Å, where Nb had 6 O at 1.87 to 2.15 Å. At a charge of −1, with one unpaired electron and 83% of the atoms' spin on one O, it has 6 O at 2.04 to 2.23 Å, where Nb had 6 O at 1.87 to 2.15 Å. At a charge of 0, with two unpaired electrons and 82% of the atoms' spin on two O, it has 6 O at 2.09 to 2.17 Å, where Nb had 6 O at 1.87 to 2.15 Å. At a charge of +2, it has 4 O at 1.95 to 2.15 Å, where Nb had 6 O at 1.87 to 2.15 Å (of which 2 O are now 2.39 to 2.49 Å away), and lies 0.7 Å off the site, and one O atom has moved 1.7 Å off its site, and two O have formed a bond of 1.42 Å. At a charge of +3, with one unpaired electron and 75% of the atoms' spin on two O, it has 5 O at 2.02 to 2.28 Å, where Nb had 6 O at 1.87 to 2.15 Å (of which 1 O is now 2.58 Å away), and lies 0.5 Å off the site, and one O atom has moved 1.7 Å off its site, and two O have formed a bond of 1.32 Å.", "The defect's own relaxation in HSE06 gained 0.22 eV at +4, 0.24 eV at +3, 0.07 eV at +2, 0.14 eV at +1, 0.07 eV at 0, 0.44 eV at −1 and 0.08 eV at −2. With self-interaction taken out, the study in r²SCAN traps a hole 1.64 eV from the valence-band top, at a charge of −1. Methods can differ by half an eV or more on such a carrier, even on one structure.", "At a charge of −1 the defect can capture an electron from the conduction-band bottom, which frees 3.47 eV. The atoms then move, by 3.2 amu^½ Å in mass-weighted distance, and give 1.21 eV to phonons, so the emission peaks at 2.27 eV. Of that relaxation, 0.30 eV is the correction for the cell's size, mostly for the ions' polarisation beyond it. The motion and its forces are only those within the cell. By the forces that set off that motion, the phonons' mean energy is 49 meV, and so the Huang–Rhys factor is 25. That makes the band 0.57 eV wide at half its height in the cold, and 0.67 eV at 300 K. The two states' parabolas cross 1.1 eV up, which is the classical barrier to capture without light. Any error in HSE06's gap passes into these energies. Stiff modes rule the phonons' mean energy, so the Huang–Rhys factor is a lower bound. In our one test, HSE06 put the emission of C in GaN 0.6 eV too low.", "That near the valence-band top, and at so high a charge, (+4/+3) may not lie in the gap at all, given the error of the correction for the cell's size.", "In r²SCAN another spin lay about as low at a charge of +2 and 0. The hybrid wasn't run with that spin, so such a charge may be more stable than it seems here.", "The charge −1 is stable by only 0.10 eV, which is within this method's error, so it may not be stable at all. In the study in r²SCAN, the last hole at a charge of +4 and +3 is bound hardly more deeply, if at all, than one that traps itself in the perfect crystal, which gains 0.57 eV with its self-interaction avoided. So it may belong or pass to the host, and those charges may not be stable. In such a compound of Nb, HSE06's gap may be too wide as well as too narrow, and the levels' depths err with it."]}, "run_times": {"this_property": ["Our DFT code, r²SCAN single point (12 atoms, 72 k-points): 4 s on 4 vCPUs (AMD EPYC 9R45).", "Our DFT code, HSE06 single point with band energies (12 atoms, 36 k-points, bands at 12 k-points): 70 s on 16 vCPUs (AMD EPYC).", "Our DFT code, r²SCAN single point with band energies (12 atoms, 128 k-points, bands at 4 k-points): 10 s on 4 vCPUs (AMD EPYC).", "Our DFT code, r²SCAN DFPT Γ-point phonons, permittivity and Born charges with their ground state (12 atoms, 72 k-points, further k-points of its own for the field's response): 79 s on 4 vCPUs (Intel Xeon Platinum 8375C).", "pydefect, finite-size charge corrections, 78 runs: 2 to 7 s each on 4 vCPUs, summing to 3.8 min.", "Its runs, timed or not, include those on the perfect crystal, and the semilocal search for the defect's structures."]}}